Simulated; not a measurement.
{"formula": "Sr2CoO4", "space_group": "P2_1/c", "property": "electric field gradients and quadrupole couplings", "method": {"name": "r²SCAN+U (U = 2.3 eV on Co)", "program": "dft", "known_error": "In our tests on 74 crystals, none a known magnet or with a U, 83 quadrupole couplings lay typically 10% from the measured ones, but small ones can be far off, and in four salts with nearly degenerate d orbitals Fe's Mössbauer splittings were mostly 1.6 to 3 times too large."}, "notes": ["The gradients are for atoms at rest. Vzz is the tensor's principal value of largest size. A coupling is the size of eQVzz/h, for the isotope's tabulated quadrupole moment Q (Stone, IAEA, INDC(NDS)-0833, 2021). A site's number counts its element's sites in the structure's order.", "The gradients are those of the magnetic state, whose order, uneven filling of the orbitals or slight distortion can give a site a gradient or an asymmetry that the structure's symmetry forbids. Where it makes a site's atoms differ, the largest is given. An NQR line leaves out the hyperfine field of that order, which would split it.", "The remaining notes are on the crystal's structure and ground state.", "In our tests on oxides, the gap in r²SCAN with a U missed measured ones by 0.5 eV on average, and was about as often too wide as too narrow.", "r²SCAN+U can choose the wrong magnetic order, or give one to a crystal that really has none."], "structure": {"cell": {"a": 5.854, "b": 7.226, "c": 11.05, "beta": 116.76}, "sites": [["Sr", "4e", 0.0202, 0.0016, 0.3041], ["Sr", "4e", 0.3008, 0.648, 0.5716], ["Co", "4e", 0.3475, 0.2187, 0.5828], ["O", "4e", 0.1378, 0.1635, 0.1371], ["O", "4e", 0.2667, 0.171, 0.9216], ["O", "4e", 0.271, 0.5185, 0.0626], ["O", "4e", 0.321, 0.7469, 0.305]], "relaxed_in": "r²SCAN+U (U = 2.3 eV on Co)", "starting_structure": "a guess, made by putting other elements into another crystal's structure, and relaxing or resizing it with learned potentials"}, "values": {"sites": {"Sr1": {"Vzz_1e21_V_per_m2": 5.03, "asymmetry": 0.62, "isotope": "87Sr", "quadrupole_coupling_size_MHz": 37.1, "highest_NQR_line_MHz": 5.98}, "Sr2": {"Vzz_1e21_V_per_m2": -5.38, "asymmetry": 0.57, "isotope": "87Sr", "quadrupole_coupling_size_MHz": 39.7, "highest_NQR_line_MHz": 6.44}, "Co": {"Vzz_1e21_V_per_m2": 3.79, "asymmetry": 0.35, "Vzz_axis": "at 89° to its shortest bond (to O)", "isotope": "59Co", "quadrupole_coupling_size_MHz": 38.5, "highest_NQR_line_MHz": 8.14}, "O1": {"Vzz_1e21_V_per_m2": 3.74, "asymmetry": 0.15, "isotope": "17O", "quadrupole_coupling_size_MHz": 2.31, "highest_NQR_line_MHz": 0.691}, "O2": {"Vzz_1e21_V_per_m2": 3.7, "asymmetry": 0.26, "isotope": "17O", "quadrupole_coupling_size_MHz": 2.29, "highest_NQR_line_MHz": 0.678}, "O3": {"Vzz_1e21_V_per_m2": 2.88, "asymmetry": 0.59, "isotope": "17O", "quadrupole_coupling_size_MHz": 1.78, "highest_NQR_line_MHz": 0.504}, "O4": {"Vzz_1e21_V_per_m2": 3.31, "asymmetry": 0.71, "isotope": "17O", "quadrupole_coupling_size_MHz": 2.05, "highest_NQR_line_MHz": 0.57}}}, "ground_state": {"method": "r²SCAN+U", "program": "dft", "energy_above_hull_meV_per_atom": 0, "magnetic_order": "antiferromagnetic"}, "notes_on_the_results": {"notes": ["By Löwdin's projections, Co's d orbitals hold 6.89 electrons, and dxy + dx²−y² − (dxz + dyz)/2 − dz² is +0.03, with z along the axis of Vzz. These counts move charge from anions to cations, so they compare only between sites with like neighbours, and to about 0.03 electron. A positive imbalance makes Vzz more positive, but uneven p orbitals, which aren't counted, often outweigh it."]}, "run_times": {"this_property": ["r²SCAN+U single point with electric field gradients (56 atoms, 48 k-points, spin-polarised): 87 s on 16 vCPUs (AMD EPYC).", "r²SCAN+U single point (56 atoms, 48 k-points, spin-polarised): 2.9 min on 16 vCPUs (Intel Xeon).", "Together these used 70 vCPU-minutes."]}}